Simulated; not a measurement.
{"material": "Hf0.5Zr0.5O2 with Ti on 37.5% of the cation sites, stress-free", "series": ["Hf0.5Zr0.5O2 with n Ti on cation sites, in a cell of 32 formula units, stress-free: the number n changes", "Hf0.5Zr0.5O2 with 12 X on cation sites, in a cell of 32 formula units, stress-free: the element X changes", "Fluorite oxides with 12 Ti on cation sites, in a cell of 32 formula units, stress-free: the host changes"], "method": "Plane-wave PAW DFT in our DFT code, with static nuclei, in a neutral periodic cell of 32 formula units, Ti12Hf10Zr10O64. Structures were searched with the learned potential PET-MAD, which also proposed the steps, and relaxed on r²SCAN+rVV10's forces at the k-point (¼, ¼, ¼). Values in r²SCAN, PBEsol and LDA are each relaxed again in that functional, on its own lattice, and HSE06's are single points on the r²SCAN+rVV10 structures. Energies, gaps and charges are taken on four k-points that include Γ, after a search for lower electronic states, which also tries spin in the main method, and in the others if the gap is narrow. A gap is between the last filled and the first empty level there, a defect's included. The smooth cutoff is centred at 570 eV, or 510 eV in HSE06. The cell's edges are free and its angles held, but for the monoclinic phase's own. The polar phase's long axis is a, its polar and spacer layers alternate along b, and its polar axis is c. Space groups are those of the pure oxides. Each phase was tested for a plateau by relaxing its atoms further, towards 0.001 eV/Å, and then its cell if they moved, and any fall of over 0.5 meV per formula unit was kept. The cations are in one fixed quasi-random arrangement. Coordinations are Hoppe's effective ones, with their weighted bond lengths. The search for the tetragonal phase leans against forms in which Hf and Zr lose their eighth bond, and of two searches for a sevenfold phase, one that keeps it whole is preferred to one that half collapses. Two cells' levels are lined up by the mean electrostatic potential at their O atoms. There is no vibrational, surface or interface energy.", "known_errors": ["The checks against measurements give mean differences, for r²SCAN+rVV10 unless another method is named. Our marks were set beforehand. A value's is in brackets, and changes between compositions or stresses have to be within 50% of their size, with 80% going the right way.", "The polar phase's lattice constants, against measured ones of HfO2 with Ce, Y or Zr and of ZrO2: 0.6% off on 16 values (mark 1%). This met our marks.", "The HSE06 gap, against a film of Hf0.5Zr0.5O2: 6% too high on 1 value (mark 10%). This met our marks.", "The tetragonal phase's energy over the monoclinic's at 0 K, against the heats of that change in hot HfO2 and ZrO2: 28% too high on 2 values (mark 30%); the change is 98% off. This missed our marks.", "Whether the dopants with which one lab found a high remanent polarisation (Y, La, Sr, Ba, Nd, Sm and Er) favour polar over monoclinic HfO2, at 6.25%, more than those with a low one (Al, Ga, In, Mg, Co and Ni): 42 of 42 pairs go the right way. This met our marks. The order within either group wasn't tested.", "Which way HfO2's phases move with more Y, Sr, Ba, Mg or Ce, against experiment: 5 of 6 go the right way. This met our marks. The wrong one is Mg's.", "Other dopants weren't checked, nor the effects of vacancies or strain.", "VASP's r²SCAN+rVV10 differs by 6% on 23 energies (of 36 meV per formula unit on average).", "In undoped crystals, on 33 energies (of 47 meV per formula unit on average), the differences from the RPA are 6% for r²SCAN+rVV10, 33% for r²SCAN, 13% for PBEsol, 35% for LDA and 50% for HSE06.", "A doped cell's stress-free phases are searched twice, the second time harder. So a lower form may remain.", "Another quasi-random arrangement of the dopants changed 84 energies between phases by 24% on average, and 28 meV per formula unit at most."], "doubts": ["Some of these results are doubtful; see the notes after them."], "energy_over_the_monoclinic_phase_meV_per_formula_unit": {"antipolar orthorhombic (Pbca)": {"r²SCAN+rVV10": 62.1, "r²SCAN": 85.9, "PBEsol": 80.4, "LDA": 64.6, "HSE06": 104.3, "methods_agree_on_the_sign": "yes"}, "tetragonal (P4₂/nmc)": {"r²SCAN+rVV10": 43.2, "r²SCAN": 48.4, "PBEsol": 65.6, "LDA": 70.2, "HSE06": 46.6, "methods_agree_on_the_sign": "yes"}, "non-polar orthorhombic (Pbcn)": {"r²SCAN+rVV10": 33.8, "r²SCAN": 15.5, "PBEsol": 59.9, "HSE06": -4.3, "methods_agree_on_the_sign": "no among these, but there is no value in LDA"}}, "lowest_of_these": {"r²SCAN+rVV10": "monoclinic", "r²SCAN": "monoclinic", "PBEsol": "monoclinic", "LDA": "monoclinic", "HSE06": "Pbcn"}, "r²SCAN+rVV10_over_the_polar_phase_in_two_other_quasi_random_arrangements_searched_once_meV_per_formula_unit": ["no polar phase was found", "no polar phase was found"], "phases": {"polar orthorhombic (Pca2₁)": {"search": "PET-MAD relaxed 27 starts, of which 0 kept this phase, and r²SCAN+rVV10 refined 2.", "not_found": "In r²SCAN+rVV10 it relaxed to a structure nearer to the Pbcn phase. It ended 0.11 Å rms from the pure Pbcn phase, with 0 atoms over 0.7 Å from its sites, and 2% of the way to the monoclinic phase. That end lies at +33.8 meV per formula unit from the monoclinic phase."}, "monoclinic (P2₁/c)": {"search": "PET-MAD relaxed 51 starts, of which 51 kept this phase, and r²SCAN+rVV10 refined 2.", "r²SCAN+rVV10": {"a_b_c_A": [5.226, 5.0, 5.076], "angles_deg": [90.0, 90.0, 99.3], "volume_per_cation_site_A3": 32.72, "by_element": {"Ti": {"coordination": 5.9, "bond_A": 1.999, "bader_charge_e": 2.35}, "Hf": {"coordination": 6.7, "bond_A": 2.112, "bader_charge_e": 2.72}, "Zr": {"coordination": 6.7, "bond_A": 2.123, "bader_charge_e": 2.68}, "O": {"coordination": 3.3, "bond_A": 2.072, "bader_charge_e": -1.28}}}, "r²SCAN": {"a_b_c_A": [5.268, 5.025, 5.07], "angles_deg": [90.0, 90.0, 99.3]}, "PBEsol": {"a_b_c_A": [5.211, 4.996, 5.079], "angles_deg": [90.0, 90.0, 99.7]}, "LDA": {"a_b_c_A": [5.147, 4.946, 5.045], "angles_deg": [90.0, 90.0, 99.7]}, "gap_eV": {"r²SCAN+rVV10": 3.06, "r²SCAN": 3.14, "PBEsol": 2.68, "LDA": 2.64, "HSE06": 4.28}}, "antipolar orthorhombic (Pbca)": {"search": "PET-MAD relaxed 51 starts, of which 51 kept this phase, and r²SCAN+rVV10 refined 2.", "r²SCAN+rVV10": {"a_b_c_A": [5.137, 4.885, 4.968], "volume_per_cation_site_A3": 31.17, "by_element": {"Ti": {"coordination": 6.5, "bond_A": 2.029, "bader_charge_e": 2.35}, "Hf": {"coordination": 6.8, "bond_A": 2.12, "bader_charge_e": 2.72}, "Zr": {"coordination": 6.8, "bond_A": 2.132, "bader_charge_e": 2.68}, "O": {"coordination": 3.3, "bond_A": 2.081, "bader_charge_e": -1.29}}}, "r²SCAN": {"a_b_c_A": [5.148, 4.899, 4.984]}, "PBEsol": {"a_b_c_A": [5.131, 4.881, 4.961]}, "LDA": {"a_b_c_A": [5.09, 4.842, 4.914]}, "gap_eV": {"r²SCAN+rVV10": 2.89, "r²SCAN": 2.89, "PBEsol": 2.5, "LDA": 2.5, "HSE06": 4.12}}, "tetragonal (P4₂/nmc)": {"search": "PET-MAD relaxed 67 starts, of which 42 kept this phase, and r²SCAN+rVV10 refined 3.", "r²SCAN+rVV10": {"a_b_c_A": [5.248, 4.949, 4.995], "volume_per_cation_site_A3": 32.43, "by_element": {"Ti": {"coordination": 5.1, "bond_A": 1.935, "bader_charge_e": 2.35}, "Hf": {"coordination": 6.3, "bond_A": 2.111, "bader_charge_e": 2.73}, "Zr": {"coordination": 6.5, "bond_A": 2.133, "bader_charge_e": 2.69}, "O": {"coordination": 2.8, "bond_A": 2.038, "bader_charge_e": -1.29}}, "rms_shift_from_the_pure_phase_A": 0.36, "share_of_Hf_and_Zr_with_eight_bonds_of_those_that_vacancies_allow": 0.65}, "r²SCAN": {"a_b_c_A": [5.281, 4.957, 5.007]}, "PBEsol": {"a_b_c_A": [5.234, 4.943, 4.997]}, "LDA": {"a_b_c_A": [5.163, 4.907, 4.954]}, "gap_eV": {"r²SCAN+rVV10": 3.31, "r²SCAN": 3.33, "PBEsol": 2.9, "LDA": 2.85, "HSE06": 4.55}}, "non-polar orthorhombic (Pbcn)": {"search": "PET-MAD relaxed 51 starts, of which 51 kept this phase, and r²SCAN+rVV10 refined 2.", "r²SCAN+rVV10": {"a_b_c_A": [5.617, 4.81, 5.076], "volume_per_cation_site_A3": 34.29, "by_element": {"Ti": {"coordination": 5.5, "bond_A": 1.957, "bader_charge_e": 2.37}, "Hf": {"coordination": 5.8, "bond_A": 2.068, "bader_charge_e": 2.73}, "Zr": {"coordination": 5.7, "bond_A": 2.083, "bader_charge_e": 2.7}, "O": {"coordination": 2.8, "bond_A": 2.023, "bader_charge_e": -1.29}}}, "r²SCAN": {"a_b_c_A": [5.653, 4.809, 5.095]}, "PBEsol": {"a_b_c_A": [5.622, 4.806, 5.07]}, "gap_eV": {"r²SCAN+rVV10": 3.42, "r²SCAN": 3.38, "PBEsol": 3.02, "HSE06": 4.66}}}, "r²SCAN+rVV10_structure_of_the_polar_start's_end": {"cell_A": [[11.232, 0.0, 0.0], [0.0, 9.622, 0.0], [0.0, 0.0, 10.151]], "fractional_positions": {"Ti": "0.0295 0.0035 0.0203; 0.0308 0.0017 0.5192; 0.9636 0.2418 0.2724; 0.2156 0.4981 0.2743; 0.4731 0.2588 0.2789; 0.5419 0.5038 0.5170; 0.4651 0.7409 0.7668; 0.7836 0.2557 0.0195; 0.7209 0.5003 0.2753; 0.7174 0.5074 0.7625; 0.7844 0.7468 0.0232; 0.7849 0.7500 0.5233", "Hf": "0.9634 0.2462 0.7730; 0.0296 0.5004 0.5141; 0.9644 0.7568 0.2713; 0.2855 0.2524 0.5191; 0.2806 0.7471 0.5157; 0.4735 0.2558 0.7697; 0.5453 0.5002 0.0193; 0.4675 0.7420 0.2651; 0.7161 0.9919 0.7811; 0.7807 0.2501 0.5204", "Zr": "0.0271 0.4913 0.0342; 0.9682 0.7537 0.7723; 0.2187 0.0013 0.2681; 0.2209 0.0026 0.7683; 0.2857 0.2555 0.0317; 0.2115 0.4955 0.7711; 0.2760 0.7432 0.0128; 0.5204 0.9990 0.0207; 0.5317 0.9929 0.5240; 0.7171 0.0030 0.2646", "O": "0.1748 0.1085 0.1011; 0.0641 0.1166 0.3568; 0.1721 0.1155 0.6020; 0.0689 0.1085 0.8632; 0.0703 0.3711 0.1969; 0.1839 0.3977 0.4333; 0.0700 0.3823 0.6785; 0.1713 0.3797 0.9353; 0.1800 0.5998 0.1154; 0.0727 0.6130 0.3504; 0.1704 0.6172 0.6095; 0.0710 0.6126 0.8673; 0.0702 0.8887 0.1709; 0.1683 0.8857 0.4299; 0.0668 0.8945 0.6711; 0.1665 0.8815 0.9241; 0.4334 0.1488 0.1241; 0.3273 0.1429 0.3559; 0.4232 0.1317 0.6135; 0.3312 0.1324 0.8695; 0.3225 0.3730 0.2001; 0.4429 0.3672 0.4400; 0.3259 0.3608 0.6870; 0.4303 0.3672 0.9352; 0.4309 0.6355 0.0982; 0.3179 0.6304 0.3476; 0.4378 0.6317 0.5989; 0.3261 0.6348 0.8471; 0.3272 0.8673 0.1697; 0.4206 0.8636 0.4240; 0.3249 0.8573 0.6780; 0.4263 0.8551 0.9187; 0.6834 0.1232 0.0974; 0.5720 0.1251 0.3596; 0.6755 0.1096 0.6133; 0.5722 0.1069 0.8572; 0.5713 0.3854 0.1915; 0.6852 0.3977 0.4282; 0.5809 0.3939 0.6743; 0.6853 0.3843 0.9265; 0.6850 0.6174 0.1113; 0.5749 0.6070 0.3585; 0.6878 0.6154 0.6043; 0.5705 0.6130 0.8442; 0.5697 0.8924 0.1871; 0.6815 0.8787 0.4376; 0.5670 0.8747 0.6918; 0.6785 0.8748 0.9467; 0.9309 0.1339 0.1089; 0.8216 0.1432 0.3527; 0.9261 0.1292 0.6040; 0.8166 0.1422 0.8626; 0.8172 0.3709 0.1793; 0.9298 0.3547 0.4267; 0.8209 0.3745 0.6848; 0.9235 0.3566 0.9380; 0.9250 0.6452 0.1033; 0.8186 0.6342 0.3584; 0.9257 0.6439 0.6012; 0.8132 0.6345 0.8582; 0.8175 0.8575 0.1776; 0.9252 0.8755 0.4361; 0.8155 0.8557 0.6779; 0.9213 0.8757 0.9350"}}, "notes_on_the_results": {"doubts": ["The cell that is listed as tetragonal is so only on average. It has distorted with the cell's own period, and only 65% of the Hf and Zr that could have eight bonds keep them. An undistorted tetragonal phase would lie higher.", "In LDA, the Pbcn phase relaxed to a structure nearer to the polar phase. It ended 0.25 Å rms from the pure polar phase, with 4 atoms over 0.7 Å from its sites, and 31% of the way to the Pbcn phase."]}, "run_times": ["one phase's search with PET-MAD, and its r²SCAN+rVV10 relaxations in our DFT code, 20 runs (96 atoms): 96 to 621 s each on 8 vCPUs (AMD EPYC, Intel Xeon).", "tighter r²SCAN+rVV10 relaxations of the phases in our DFT code, 11 runs (96 atoms): 47 to 190 s each on 8 vCPUs (AMD EPYC, Intel Xeon).", "r²SCAN+rVV10 single points in our DFT code, with a search for lower electronic states and Bader charges (96 atoms): 419 s on 16 vCPUs (AMD EPYC).", "the phases, bands and saddle relaxed again in r²SCAN, in our DFT code, with steps from PET-MAD (96 atoms): 147 s on 8 vCPUs (AMD EPYC).", "tighter r²SCAN relaxations of the phases in our DFT code (96 atoms): 254 s on 8 vCPUs (AMD EPYC).", "r²SCAN single points in our DFT code, with a search for lower electronic states (96 atoms): 472 s on 16 vCPUs (Intel Xeon).", "the phases, bands and saddle relaxed again in PBEsol, in our DFT code, with steps from PET-MAD (96 atoms): 145 s on 8 vCPUs (AMD EPYC).", "tighter PBEsol relaxations of the phases in our DFT code (96 atoms): 331 s on 8 vCPUs (AMD EPYC).", "PBEsol single points in our DFT code, with a search for lower electronic states (96 atoms): 86 s on 16 vCPUs (AMD EPYC).", "the phases, bands and saddle relaxed again in LDA, in our DFT code, with steps from PET-MAD (96 atoms): 195 s on 8 vCPUs (AMD EPYC).", "tighter LDA relaxations of the phases in our DFT code (96 atoms): 313 s on 8 vCPUs (Intel Xeon).", "LDA single points in our DFT code, with a search for lower electronic states (96 atoms): 51 s on 16 vCPUs (Intel Xeon).", "HSE06 single points in our DFT code, with a search for lower electronic states (96 atoms): 797 s on 16 vCPUs (AMD EPYC)."]}